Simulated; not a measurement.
{"formula": "Ta2Nb6Mo", "space_group": "P-1", "property": "electric field gradients and quadrupole couplings", "method": {"name": "r²SCAN", "program": "dft", "known_error": "In our tests on 74 crystals, 83 quadrupole couplings of various elements lay typically 10% from the measured ones, and within 25% four times in five, though small ones can be far off."}, "notes": ["The gradients are for atoms at rest. Vzz is the tensor's principal value of largest size. A coupling is the size of eQVzz/h, for the isotope's tabulated quadrupole moment Q (Stone, IAEA, INDC(NDS)-0833, 2021). A site's number counts its element's sites in the structure's order.", "Spin–orbit coupling is left out, which can move the gradients at and beside Ta. In our tests it moved some heavy elements' by next to nothing, and Bi's in Bi₂Se₃ by over half."], "caution": "Some of these results are doubtful; see the notes after them.", "values": {"sites": {"Ta": {"Vzz_1e21_V_per_m2": 3.04, "asymmetry": 0.68, "isotope": "181Ta", "quadrupole_coupling_size_MHz": 233, "highest_NQR_line_MHz": 47.5}, "Nb1": {"Vzz_1e21_V_per_m2": -2.03, "asymmetry": 0.83, "Vzz_axis": "at 90° to its shortest bond (to Nb)", "isotope": "93Nb", "quadrupole_coupling_size_MHz": 15.7, "highest_NQR_line_MHz": 2.47}, "Nb2": {"Vzz_1e21_V_per_m2": -1.34, "asymmetry": 0.26, "Vzz_axis": "at 86° to its shortest bond (to Nb)", "isotope": "93Nb", "quadrupole_coupling_size_MHz": 10.3, "highest_NQR_line_MHz": 1.71}, "Nb3": {"Vzz_1e21_V_per_m2": -1.51, "asymmetry": 0.72, "Vzz_axis": "at 12° to its shortest bond (to Mo)", "isotope": "93Nb", "quadrupole_coupling_size_MHz": 11.7, "highest_NQR_line_MHz": 1.86}, "Mo": {"Vzz_1e21_V_per_m2": -2.36, "asymmetry": 0.73, "isotope": "95Mo", "quadrupole_coupling_size_MHz": 1.26, "highest_NQR_line_MHz": 0.347}}}, "structure": {"cell": {"a": 2.877, "b": 7.122, "c": 8.015, "alpha": 78.8, "beta": 90.08, "gamma": 81.95}, "sites": [["Ta", "2i", 0.1201, 0.6664, 0.5547], ["Nb", "2i", 0.2202, 0.3309, 0.1101], ["Nb", "2i", 0.341, 0.9979, 0.6707], ["Nb", "2i", 0.432, 0.6739, 0.2189], ["Mo", "1a", 0, 0, 0]], "relaxed_in": "r²SCAN", "starting_structure": "a calculated one from the Alexandria database"}, "ground_state": {"method": "r²SCAN", "program": "dft", "energy_above_hull_meV_per_atom": 33, "magnetic_order": "none"}, "notes_on_the_results": {"notes": ["At Nb2, a coarser mesh of k-points changes the gradient by 7%.", "By Löwdin's projections, Nb1's d orbitals hold 4.36 electrons, and dxy + dx²−y² − (dxz + dyz)/2 − dz² is +0.05, with z along the axis of Vzz; Nb2's d orbitals hold 4.36 electrons, and dxy + dx²−y² − (dxz + dyz)/2 − dz² is +0.06, with z along the axis of Vzz; Nb3's d orbitals hold 4.36 electrons, and dxy + dx²−y² − (dxz + dyz)/2 − dz² is +0.02, with z along the axis of Vzz. These counts move charge from anions to cations, so they compare only between sites with like neighbours, and to about 0.03 electron. A positive imbalance makes Vzz more positive, but uneven p orbitals, which aren't counted, often outweigh it.", "At Ta and Mo, a coarser mesh of k-points may change the gradient by up to a quarter, or by 0.04 × 10²¹ V/m² where it is small.", "Where the asymmetry is near 1, Vzz's sign and axis say little."]}, "run_times": {"this_property": ["r²SCAN single point with electric field gradients, 2 runs (9 atoms): 34 s (1,232 k-points) and 58 s (2,520 k-points) on 16 vCPUs (AMD EPYC).", "r²SCAN single point (9 atoms, 612 k-points): 24 s on 16 vCPUs (AMD EPYC).", "Together these used 31 vCPU-minutes."]}}